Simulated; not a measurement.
{"formula": "La7PS5", "space_group": "Cmcm", "property": "electric field gradients and quadrupole couplings", "method": {"name": "r²SCAN+rVV10", "program": "dft", "known_error": "In our tests on 74 crystals, 83 quadrupole couplings of various elements lay typically 10% from the measured ones, and within 25% four times in five, though small ones can be far off."}, "notes": ["The gradients are for atoms at rest. Vzz is the tensor's principal value of largest size. A coupling is the size of eQVzz/h, for the isotope's tabulated quadrupole moment Q (Stone, IAEA, INDC(NDS)-0833, 2021). A site's number counts its element's sites in the structure's order."], "caution": "Some of these results are doubtful; see the notes after them.", "structure": {"cell": {"a": 4.117, "b": 13.716, "c": 24.087}, "sites": [["La", "4c", 0, 0.4682, 0.25], ["La", "8f", 0, 0.0925, 0.615], ["La", "8f", 0, 0.1929, 0.1846], ["La", "8f", 0, 0.3618, 0.5364], ["P", "4c", 0, 0.8154, 0.25], ["S", "4a", 0, 0, 0], ["S", "8f", 0, 0.2732, 0.0738], ["S", "8f", 0, 0.4481, 0.6434]], "relaxed_in": "r²SCAN+rVV10", "starting_structure": "a calculated one from the Alexandria database"}, "values": {"sites": {"La1": {"Vzz_1e21_V_per_m2": 3.49, "asymmetry": 0.42, "Vzz_axis": "along a", "isotope": "139La", "quadrupole_coupling_size_MHz": 17.4, "highest_NQR_line_MHz": 3.66}, "La2": {"Vzz_1e21_V_per_m2": 7.33, "asymmetry": 0.09, "Vzz_axis": "towards a neighbouring S", "isotope": "139La", "quadrupole_coupling_size_MHz": 36.5, "highest_NQR_line_MHz": 7.82}, "La3": {"Vzz_1e21_V_per_m2": 16.9, "asymmetry": 0.25, "Vzz_axis": "towards a neighbouring S", "isotope": "139La", "quadrupole_coupling_size_MHz": 84.2, "highest_NQR_line_MHz": 17.9}, "La4": {"Vzz_1e21_V_per_m2": -2.06, "asymmetry": 0.28, "Vzz_axis": "towards a neighbouring S", "isotope": "139La", "quadrupole_coupling_size_MHz": 10.3, "highest_NQR_line_MHz": 2.19}, "P": {"Vzz_1e21_V_per_m2": 2.72, "asymmetry": 0.6}, "S1": {"Vzz_1e21_V_per_m2": 1.88, "asymmetry": 0.07, "isotope": "33S", "quadrupole_coupling_size_MHz": 3.15, "highest_NQR_line_MHz": 1.58}, "S2": {"Vzz_1e21_V_per_m2": 0.41, "asymmetry": 0.14, "isotope": "33S", "quadrupole_coupling_size_MHz": 0.692, "highest_NQR_line_MHz": 0.347}, "S3": {"Vzz_1e21_V_per_m2": -1.78, "asymmetry": 0.06, "isotope": "33S", "quadrupole_coupling_size_MHz": 2.99, "highest_NQR_line_MHz": 1.5}}}, "ground_state": {"method": "r²SCAN+rVV10", "program": "dft", "energy_above_hull_meV_per_atom": 64, "magnetic_order": "none"}, "notes_on_the_results": {"notes": ["At La1, a coarser mesh of k-points changes the gradient by 8%.", "At P, S1, S2 and S3, a coarser mesh of k-points may change the gradient by up to a quarter, or by 0.04 × 10²¹ V/m² where it is small."]}, "run_times": {"this_property": ["r²SCAN+rVV10 single point with electric field gradients, 2 runs (26 atoms): 40 s (80 k-points) and 87 s (216 k-points) on 16 vCPUs (Intel Xeon)."]}}